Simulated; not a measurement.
{"formula": "Rh3Cu5", "space_group": "Cmmm", "property": "magnetic ground state among collinear orders", "method": {"name": "r²SCAN", "program": "our DFT code", "known_error": "On metals with no moment on V to Ni or in an f shell in our tests, it told rightly whether a magnet has a net moment or is an antiferromagnet in 4 of 7, gave moments to 7 of 18 that have no magnetic order, and made weak magnets' moments several times too large. Its competing phases and elements may have used any of our builds. Put on one zero, their energies agreed within 0.13 meV per atom in nine of ten, but about one magnetic run in fifty ended in another state."}, "notes": ["The moments are spins alone, and a site's is that within a sphere whose radius is about 0.4 of its atom's shortest bond.", "A label such as Rh1 counts that element's sites, in the structure's order.", "r²SCAN can give a metal moments that are too large, or that the real one lacks, and can choose the wrong order."], "caution": "Some of these results are doubtful; see the notes after them.", "values": {"magnetic_order": "ferromagnetic", "kind_of_order_is_decided_in_this_method": true, "net_moment_μB_per_formula_unit": 2.26, "magnetisation_T": 0.26, "site_moments_μB": {"Rh1": 0.82, "Rh2": 0.54, "Cu2": 0.1, "Cu3": 0.09}, "spin_polarisation_at_fermi_level_percent": -45, "list_of_orders": [{"order": "parallel spins", "energy_meV_per_magnetic_atom": 0}, {"order": "spins opposed in half of the Rh2–Rh2 pairs at 3.66 Å (0.3 to 0.6 μB on Rh)", "energy_meV_per_magnetic_atom": 20}, {"order": "spins opposed in all of the Rh2–Rh2 pairs at 3.66 Å (0.3 to 0.5 μB on Rh)", "energy_meV_per_magnetic_atom": 23}, {"order": "no moments", "energy_meV_per_magnetic_atom": 33}]}, "structure": {"cell": {"a": 7.322, "b": 7.418, "c": 3.69}, "sites": [["Rh", "2a", 0, 0, 0], ["Rh", "4j", 0, 0.25, 0.5], ["Cu", "2b", 0.5, 0, 0], ["Cu", "4e", 0.25, 0.25, 0], ["Cu", "4h", 0.2565, 0, 0.5]], "relaxed_in": "r²SCAN", "starting_structure": "a calculated one from the Alexandria database"}, "ground_state": {"method": "r²SCAN", "program": "our DFT code", "energy_above_hull_meV_per_atom": 81}, "repeats": [{"of": "relaxation and ground state", "report": ["VASP relaxed Rh₃Cu₅ again in r²SCAN, from our DFT code's structure but with its own starting spins, with VASP's own PAW files and energies of the elements. Our DFT code's values are in brackets.", "It has space group Cmmm, with a = 7.327 Å (7.322 Å), b = 7.409 Å (7.418 Å), c = 3.688 Å (3.690 Å), and no atom shifted by more than 0.001 Å within the cell.", "Formation energy: 0.080 eV per atom (0.081).", "Volume: 12.51 Å³ per atom (12.53).", "Gap: 0.00 eV (0.00).", "Net moment: 2.26 μB per formula unit (2.26).", "Largest site moment: 0.83 μB (0.82).", "Magnetism: ferromagnetic, with a net moment of 2.26 μB per formula unit (μ₀M = 0.263 T). The moments within atomic spheres, whose radii are about 0.4 of each atom's shortest bond and so grow with it, are Rh1 0.83, Rh2 0.55, Cu2 0.09, Cu3 0.09 μB.", "This is the lowest state found from 14 collinear starts. On the structure relaxed from parallel spins, rougher runs with fewer k-points give the states these energies in meV per Rh, by the share of pairs that are opposed: parallel, 0; half of Rh2–Rh2 at 3.65 Å, none of Rh1–Rh1 at 3.69 Å and none of Rh2–Rh2 at 3.72 Å (0.4 to 0.7 μB on Rh), +15.1; all of Rh2–Rh2 at 3.65 Å, none of Rh1–Rh1 at 3.69 Å and none of Rh2–Rh2 at 3.72 Å (0.3 to 0.5 μB on Rh), +19.1. With each relaxed and with the full k-points, the best other state of short period (all of Rh2–Rh2 at 3.65 Å, none of Rh1–Rh1 at 3.69 Å and none of Rh2–Rh2 at 3.72 Å) lies 24 meV per Rh higher. An order that turns over less often, as with two layers up and two down, or unevenly, as with one spin in four, lies closer to parallel spins, at +15.1 meV per Rh in the rougher runs, but isn't counted as the best other state. The list leaves out further states, from +20 up."], "run_times": {"this_calculation": ["VASP, r²SCAN single point, 7 runs (8 atoms, light settings): from 91 s (48 k-points, spin-polarised) to 5.5 min (320 k-points, spin-polarised) on 4 vCPUs (AMD EPYC), summing to 25 min.", "VASP, r²SCAN single point, 13 runs (spin-polarised): from 4.5 min (16 atoms, 108 k-points, light settings) to 19 min (32 atoms, 72 k-points, light settings) on 16 vCPUs, summing to 2.1 h.", "The learned potential PET-OMat, finite-difference Hessian to precondition DFT's relaxation, 3 runs: from 8 s (16 atoms) to 15 s (8 atoms) on 4 vCPUs (AMD EPYC), summing to 36 s.", "VASP, r²SCAN relaxation, 2 runs (8 atoms, spin-polarised, 2 steps): 4.3 min (200 k-points) and 6.0 min (448 k-points) on 16 vCPUs (AMD EPYC).", "VASP, r²SCAN relaxation (16 atoms, 224 k-points, spin-polarised, 2 steps): 13 min on 32 vCPUs (AMD EPYC).", "VASP, r²SCAN single point with band energies (8 atoms, 448 k-points, bands at 185 k-points, spin-polarised): 7.9 min on 16 vCPUs (AMD EPYC).", "Together these used 47 vCPU-hours."]}}], "notes_on_the_results": {"notes": ["By their coarse meshes of k-points, the list's energies can be several meV off.", "The polarisation is averaged over about 0.1 eV, and is negative since it favours the minority spin.", "Another structure of this formula, one from Alexandria in space group R-3m, lies 29 meV per atom below the crystal.", "This is the lowest state found from 14 collinear starts. The list's distances and energies, per Rh, are from rougher runs with fewer k-points, on the structure relaxed from parallel spins. With the two compared states relaxed and with the full k-points, the best other state lies 20 meV per Rh higher.", "The ground state leaves out spin–orbit coupling, which is strong on Rh, and can change or remove the moments, and with them the order and any gap."]}}